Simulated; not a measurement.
{"material": "amorphous Be₀.₅Hf₀.₅O₀.₉₁N₀.₃₉ on monolayer MoS₂", "family": "amorphous insulators on monolayer channels", "design": {"channel": "MoS2", "host": "Hf", "guest": "Be", "share": 0.5, "nitrogen": 0.3}, "what": "one periodic stack of amorphous Be₀.₅Hf₀.₅O₀.₉₁N₀.₃₉ and monolayer MoS₂, with two interfaces", "formula": "Be29Hf29Mo12H8N24O55S24", "method": "A stack is periodic, with one perfect trigonal prismatic sheet of 12 formula units between the two faces of a film of the insulator. The film was melted and quenched alone by the learned potential PET-MAD, with every mass set to 25 u, and four hydrogens on each face, which extra anions balance (two H₂O in an oxide). Restraints kept it within 21 Å, the anions apart, and each hydrogen on an anion near its face. That potential, with D3's dispersion, laid the sheet on the film and set the stack's height. Then r²SCAN+rVV10 relaxed its atoms for up to about eight steps at Γ, and r²SCAN at one other k-point lined up the sheet and the film's middle by the potentials at their atoms. The insulator's edges are medians over 6 cells of the glass alone, which PET-MAD quenched and r²SCAN relaxed. They are from PBE0 with 1/ε∞ of exact exchange, in one snapshot of PET-MAD's zero-point and 300 K vibrations. The sheet is cut from the 2H crystal, as r²SCAN+rVV10 relaxes that. Its edges are the free sheet's in HSE06, each moved as spin–orbit coupling moves r²SCAN's. The code is our DFT code, but for the crystal, the spin–orbit shifts and the glass's ε∞, which are VASP's.", "check_against_measurements": {"summary": "This method failed its check, against 20 barriers for holes by photoemission on MoS₂ and WS₂ of one or more layers. A change of insulator was 1.31 eV off (root mean square), where 0.5 was allowed and predicting no change gives 1.28. The values were 1.0 eV off, and the worst, one each of TiO₂ and ZnO, 2.5 eV. Three changes of channel on silica were 0.95 eV off, against 0.57. Six conduction edges by internal photoemission were from 0.4 eV too low to 1.4 eV too high. These figures are from before hydrogen was tethered to the anions in the melt. The channel's gap, which the barrier for electrons subtracts, is unchecked, as are the density, the permittivity and the bonds.", "properties": {}}, "caveats": ["The barriers rest on the dipoles of the film's faces, which the potential and the assumed amount of hydrogen set, and the standard errors leave that out. The potential feels no long-range field, and nothing keeps a film unpolarised. So a stack's barriers are for the film's middle, between faces whose own can differ by 2 eV. An insulator that is grown on a sheet may meet it quite differently, and its screening of the sheet's gap isn't included.", "A stack has a gap if r²SCAN gives it over 0.3 eV at its one k-point. The others are averaged in, and the mean is unsound if they are the majority.", "By our own rule, a cell is partly crystallised if its cations' strongest Bragg peak is over half a perfect crystal's. Glassy ones have 0.15 to 0.4 of it, and some lie between.", "The hybrid's gaps of these glasses can miss those of real films by about 2 eV either way. Silica's is 9.9 eV against a measured 8.9 (Afanas'ev and Stesmans, 2000).", "The quick quench leaves defects in some films, such as molecules of water, or silicon with under four anions."], "against_photoemission": "This very pair wasn't compared. In the check's Hf₀.₆₄Al₀.₃₆O₁.₈₂ on multilayer MoS₂, the barrier for holes is 0.34 eV below one group's measured value. In the check's HfO₂ on multilayer MoS₂, the barrier for holes is 0.19 eV above the median of 2 series of measurements (whose values span 0.2 eV). Nitrogen moves the valence edge, and this design may miss by another amount.", "this_stack": {"electron_barrier_ev": 2.408, "hole_barrier_ev": 0.291, "r2scan_gap_at_one_k_point_ev": 1.113}, "mean_of_all_stacks": {"electron_barrier_ev": 2.311, "hole_barrier_ev": 0.383, "percent_with_a_gap": 100.0}, "partly_crystallised": false, "strongest_bragg_peak_of_the_cations": 0.182, "closest_pair_across_without_hydrogen": {"atoms": "S–O", "angstrom": 2.95}, "hydrogens_on_no_anion": 0, "oxygens_with_two_or_more_hydrogens": 0, "quench_ps": 14.4, "structure_from_learned_potential": {"lattice_angstrom": [[11.0, 0.0, 0.0], [-5.5, 9.526, 0.0], [0.0, 0.0, 23.721]], "sites_fractional": [["Mo", 0.1517, 0.6551, 0.0691], ["S", 0.8154, 0.3195, 0.0041], ["S", 0.8174, 0.3236, 0.1355], ["Mo", 0.3174, 0.9896, 0.0702], ["S", 0.9831, 0.6542, 0.0036], ["S", 0.9797, 0.653, 0.1306], ["Mo", 0.1507, 0.1569, 0.0693], ["S", 0.8145, 0.8221, 0.0039], ["S", 0.8176, 0.8219, 0.1354], ["Mo", 0.3168, 0.4888, 0.0702], ["S", 0.983, 0.1558, 0.0042], ["S", 0.9848, 0.157, 0.135], ["Mo", 0.483, 0.8217, 0.0716], ["S", 0.1513, 0.4886, 0.0039], ["S", 0.1501, 0.4894, 0.1353], ["Mo", 0.4827, 0.3224, 0.0703], ["S", 0.1519, 0.9902, 0.0034], ["S", 0.1488, 0.9895, 0.1343], ["Mo", 0.6493, 0.6554, 0.0702], ["S", 0.3176, 0.3234, 0.0043], ["S", 0.3159, 0.3222, 0.1356], ["Mo", 0.8173, 0.9893, 0.0706], ["S", 0.4835, 0.6567, 0.0051], ["S", 0.4831, 0.6544, 0.1365], ["Mo", 0.6501, 0.1571, 0.0713], ["S", 0.3188, 0.8232, 0.0049], ["S", 0.315, 0.8221, 0.1361], ["Mo", 0.8128, 0.485, 0.0685], ["S", 0.4842, 0.1564, 0.005], ["S", 0.4826, 0.1565, 0.1364], ["Mo", 0.9827, 0.8236, 0.0681], ["S", 0.6472, 0.4885, 0.004], ["S", 0.6503, 0.4891, 0.1358], ["Mo", 0.9835, 0.3226, 0.0697], ["S", 0.6489, 0.9903, 0.0074], ["S", 0.6514, 0.9904, 0.137], ["Be", 0.9073, 0.0236, 0.2885], ["O", 0.2823, 0.9608, 0.6763], ["Hf", 0.2386, 0.0857, 0.7325], ["Hf", 0.332, 0.2538, 0.4399], ["O", 0.9424, 0.1945, 0.3915], ["O", 0.0024, 0.3854, 0.4791], ["O", 0.5439, 0.0487, 0.6176], ["O", 0.3585, 0.7449, 0.7693], ["Be", 0.4768, 0.7239, 0.7341], ["Be", 0.7886, 0.0304, 0.3782], ["N", 0.6151, 0.0328, 0.7757], ["Be", 0.3321, 0.6146, 0.2834], ["Be", 0.4429, 0.0335, 0.5582], ["N", 0.7001, 0.5572, 0.5538], ["Hf", 0.343, 0.5533, 0.4312], ["Be", 0.5693, 0.2248, 0.4592], ["Hf", 0.9098, 0.7167, 0.5256], ["Hf", 0.2129, 0.8827, 0.8309], ["Be", 0.5713, 0.3902, 0.5499], ["N", 0.9433, 0.5439, 0.6921], ["O", 0.6436, 0.0155, 0.4016], ["O", 0.3357, 0.0856, 0.5705], ["O", 0.3788, 0.8845, 0.3837], ["Be", 0.1867, 0.0113, 0.3552], ["Hf", 0.9082, 0.373, 0.4011], ["Hf", 0.6892, 0.7613, 0.4606], ["Hf", 0.9418, 0.577, 0.7848], ["O", 0.7718, 0.9865, 0.6038], ["O", 0.518, 0.0841, 0.4968], ["O", 0.5056, 0.8364, 0.6811], ["O", 0.9676, 0.2851, 0.7796], ["O", 0.2999, 0.45, 0.2781], ["N", 0.9251, 0.7544, 0.6202], ["O", 0.587, 0.7476, 0.7872], ["O", 0.5839, 0.6947, 0.6093], ["Hf", 0.0059, 0.0758, 0.4381], ["O", 0.0877, 0.5396, 0.8178], ["O", 0.3967, 0.8541, 0.5494], ["Be", 0.0576, 0.1244, 0.542], ["Hf", 0.1608, 0.3127, 0.3366], ["Be", 0.3787, 0.4417, 0.5289], ["Hf", 0.061, 0.4735, 0.6361], ["N", 0.9991, 0.7183, 0.8614], ["O", 0.6623, 0.3201, 0.5857], ["Be", 0.6236, 0.2061, 0.6301], ["N", 0.1733, 0.1478, 0.3779], ["O", 0.1053, 0.8558, 0.3821], ["O", 0.278, 0.2191, 0.6603], ["O", 0.1578, 0.4758, 0.3782], ["O", 0.8415, 0.857, 0.5253], ["O", 0.1732, 0.4931, 0.5645], ["Hf", 0.7767, 0.2049, 0.7484], ["Hf", 0.0911, 0.7763, 0.6731], ["N", 0.9502, 0.5697, 0.3643], ["Hf", 0.4785, 0.9009, 0.4579], ["N", 0.1236, 0.8308, 0.5198], ["N", 0.9496, 0.545, 0.5606], ["O", 0.639, 0.8967, 0.5112], ["Be", 0.3453, 0.2161, 0.5998], ["N", 0.2506, 0.0005, 0.295], ["O", 0.4166, 0.3021, 0.758], ["Be", 0.5975, 0.6341, 0.669], ["O", 0.1656, 0.0388, 0.8253], ["O", 0.9625, 0.5215, 0.2445], ["Be", 0.1506, 0.2387, 0.6434], ["N", 0.2504, 0.7107, 0.2941], ["O", 0.8778, 0.1261, 0.6951], ["O", 0.5251, 0.7438, 0.4125], ["N", 0.4992, 0.0041, 0.283], ["O", 0.1046, 0.7718, 0.7597], ["Hf", 0.1883, 0.6945, 0.5375], ["N", 0.1367, 0.3596, 0.6778], ["Be", 0.6966, 0.4701, 0.4636], ["O", 0.4634, 0.1814, 0.403], ["O", 0.7344, 0.766, 0.7019], ["Hf", 0.8908, 0.7513, 0.3695], ["Hf", 0.5062, 0.5011, 0.3092], ["Hf", 0.8836, 0.9006, 0.6524], ["N", 0.7761, 0.2798, 0.3267], ["Hf", 0.5318, 0.8728, 0.8311], ["O", 0.9273, 0.1177, 0.5106], ["Be", 0.8372, 0.1742, 0.2997], ["Be", 0.0926, 0.9078, 0.268], ["Be", 0.8006, 0.978, 0.5356], ["N", 0.7488, 0.3487, 0.4546], ["N", 0.1608, 0.1035, 0.497], ["O", 0.7398, 0.5953, 0.7798], ["O", 0.2547, 0.4714, 0.7931], ["Be", 0.5911, 0.6098, 0.5601], ["O", 0.7307, 0.6122, 0.3164], ["Be", 0.1356, 0.4064, 0.5096], ["O", 0.6232, 0.2245, 0.6963], ["O", 0.8897, 0.2806, 0.6063], ["Be", 0.1036, 0.6551, 0.257], ["O", 0.0806, 0.7804, 0.2359], ["O", 0.4209, 0.3671, 0.574], ["Hf", 0.5554, 0.862, 0.5985], ["O", 0.6739, 0.9139, 0.8871], ["O", 0.1062, 0.26, 0.8607], ["Hf", 0.3074, 0.4014, 0.7276], ["N", 0.8386, 0.9023, 0.4054], ["Hf", 0.467, 0.9857, 0.7094], ["N", 0.9494, 0.8995, 0.2888], ["N", 0.2544, 0.3799, 0.4824], ["Hf", 0.7979, 0.5347, 0.6247], ["O", 0.5337, 0.3504, 0.4831], ["N", 0.4016, 0.4301, 0.3804], ["N", 0.7847, 0.6415, 0.4452], ["Hf", 0.8137, 0.4745, 0.297], ["Hf", 0.1794, 0.7103, 0.3787], ["Be", 0.1278, 0.1566, 0.823], ["N", 0.9996, 0.2053, 0.2785], ["O", 0.1891, 0.6916, 0.6297], ["Be", 0.0936, 0.383, 0.819], ["Hf", 0.5552, 0.1759, 0.3296], ["Be", 0.8872, 0.1439, 0.6276], ["O", 0.4952, 0.5951, 0.5071], ["O", 0.1343, 0.1937, 0.7582], ["O", 0.0444, 0.9462, 0.702], ["O", 0.3613, 0.8678, 0.869], ["Be", 0.6956, 0.711, 0.7643], ["O", 0.4582, 0.5845, 0.7042], ["Hf", 0.6218, 0.4016, 0.7452], ["Be", 0.2058, 0.0004, 0.5284], ["Be", 0.0235, 0.2331, 0.7279], ["O", 0.7681, 0.3711, 0.7871], ["Be", 0.2412, 0.6053, 0.7933], ["O", 0.6286, 0.4963, 0.6735], ["N", 0.2636, 0.6847, 0.4574], ["N", 0.7599, 0.004, 0.3094], ["O", 0.4961, 0.6857, 0.2953], ["Hf", 0.553, 0.8839, 0.3278], ["O", 0.3599, 0.0217, 0.774], ["Hf", 0.8437, 0.3497, 0.5311], ["Be", 0.3319, 0.9037, 0.2868], ["O", 0.5668, 0.3484, 0.291], ["O", 0.0327, 0.1229, 0.6079], ["H", 0.0305, 0.2388, 0.2383], ["H", 0.9999, 0.7355, 0.2113], ["H", 0.8695, 0.8259, 0.2647], ["H", 0.3022, 0.0892, 0.2712], ["H", 0.9961, 0.668, 0.898], ["H", 0.7035, 0.9395, 0.9253], ["H", 0.9356, 0.76, 0.8682], ["H", 0.1049, 0.2564, 0.9012]]}, "structure_after_r2scan": {"lattice_angstrom": [[11.0, 0.0, 0.0], [-5.5, 9.526, 0.0], [0.0, 0.0, 23.721]], "sites_fractional": [["Mo", 0.0897, 0.6292, 0.0687], ["S", 0.7549, 0.2945, 0.0032], ["S", 0.7562, 0.2964, 0.1354], ["Mo", 0.256, 0.9625, 0.0689], ["S", 0.9217, 0.628, 0.0029], ["S", 0.9199, 0.6286, 0.1324], ["Mo", 0.0891, 0.1297, 0.0682], ["S", 0.7549, 0.7958, 0.0026], ["S", 0.7561, 0.796, 0.1345], ["Mo", 0.2559, 0.4627, 0.0685], ["S", 0.9219, 0.13, 0.0028], ["S", 0.9221, 0.1288, 0.1343], ["Mo", 0.4229, 0.7961, 0.0688], ["S", 0.0891, 0.4626, 0.0027], ["S", 0.0903, 0.4629, 0.1347], ["Mo", 0.422, 0.2954, 0.069], ["S", 0.0904, 0.9633, 0.0022], ["S", 0.0889, 0.9639, 0.1338], ["Mo", 0.5892, 0.6291, 0.0686], ["S", 0.2563, 0.2963, 0.0027], ["S", 0.255, 0.2956, 0.1346], ["Mo", 0.7547, 0.9624, 0.0687], ["S", 0.423, 0.6299, 0.0027], ["S", 0.4226, 0.6289, 0.1347], ["Mo", 0.5889, 0.129, 0.0699], ["S", 0.256, 0.7958, 0.0029], ["S", 0.2574, 0.7959, 0.1343], ["Mo", 0.754, 0.461, 0.0686], ["S", 0.4232, 0.129, 0.0033], ["S", 0.4216, 0.129, 0.1355], ["Mo", 0.9223, 0.7969, 0.0678], ["S", 0.5881, 0.4616, 0.0029], ["S", 0.5884, 0.4624, 0.1349], ["Mo", 0.9225, 0.2965, 0.069], ["S", 0.5876, 0.9637, 0.0039], ["S", 0.5892, 0.9619, 0.1356], ["Be", 0.9236, 0.0311, 0.2879], ["O", 0.2989, 0.967, 0.6764], ["Hf", 0.2531, 0.0908, 0.7322], ["Hf", 0.3468, 0.2588, 0.4399], ["O", 0.9594, 0.2055, 0.3908], ["O", 0.0198, 0.3965, 0.479], ["O", 0.5608, 0.054, 0.617], ["O", 0.3757, 0.7531, 0.7713], ["Be", 0.4951, 0.7337, 0.7355], ["Be", 0.8028, 0.0386, 0.3778], ["N", 0.6305, 0.04, 0.7762], ["Be", 0.3451, 0.6188, 0.2837], ["Be", 0.4591, 0.0402, 0.5583], ["N", 0.715, 0.5578, 0.5496], ["Hf", 0.3591, 0.5617, 0.432], ["Be", 0.5838, 0.2339, 0.4605], ["Hf", 0.9269, 0.7275, 0.527], ["Hf", 0.2308, 0.8884, 0.8293], ["Be", 0.5823, 0.3907, 0.5508], ["N", 0.9567, 0.5508, 0.6916], ["O", 0.6563, 0.0261, 0.3994], ["O", 0.3535, 0.0949, 0.5712], ["O", 0.3919, 0.8902, 0.3818], ["Be", 0.1971, 0.0154, 0.354], ["Hf", 0.9196, 0.3807, 0.4021], ["Hf", 0.7055, 0.7721, 0.4612], ["Hf", 0.9572, 0.5828, 0.784], ["O", 0.786, 0.9944, 0.6044], ["O", 0.5332, 0.0906, 0.4971], ["O", 0.5211, 0.8422, 0.6815], ["O", 0.9836, 0.2894, 0.7806], ["O", 0.3125, 0.4535, 0.2786], ["N", 0.9331, 0.7573, 0.6208], ["O", 0.6041, 0.7562, 0.7899], ["O", 0.6054, 0.7015, 0.6097], ["Hf", 0.0196, 0.0843, 0.4384], ["O", 0.104, 0.5465, 0.8177], ["O", 0.4111, 0.8588, 0.5498], ["Be", 0.0694, 0.1299, 0.5425], ["Hf", 0.1721, 0.3192, 0.3378], ["Be", 0.3925, 0.4484, 0.5294], ["Hf", 0.077, 0.4801, 0.6368], ["N", 0.016, 0.7247, 0.8615], ["O", 0.6761, 0.3251, 0.5861], ["Be", 0.6434, 0.2112, 0.6296], ["N", 0.1858, 0.1537, 0.3778], ["O", 0.1179, 0.8602, 0.3812], ["O", 0.2932, 0.2268, 0.6608], ["O", 0.1761, 0.4892, 0.3778], ["O", 0.8589, 0.8684, 0.526], ["O", 0.1879, 0.4968, 0.5653], ["Hf", 0.7937, 0.21, 0.7483], ["Hf", 0.1054, 0.7834, 0.6715], ["N", 0.9613, 0.5755, 0.3645], ["Hf", 0.4906, 0.9077, 0.457], ["N", 0.1402, 0.8389, 0.5246], ["N", 0.9658, 0.5501, 0.5619], ["O", 0.6547, 0.9072, 0.5114], ["Be", 0.361, 0.2246, 0.6004], ["N", 0.2612, 0.0026, 0.2933], ["O", 0.433, 0.3074, 0.7578], ["Be", 0.6143, 0.6413, 0.6703], ["O", 0.1798, 0.0427, 0.8251], ["O", 0.9703, 0.5235, 0.2437], ["Be", 0.1652, 0.245, 0.6436], ["N", 0.2611, 0.7143, 0.2921], ["O", 0.8939, 0.1279, 0.6961], ["O", 0.5408, 0.7539, 0.4131], ["N", 0.5126, 0.0091, 0.2822], ["O", 0.1194, 0.7778, 0.7583], ["Hf", 0.2039, 0.7002, 0.5385], ["N", 0.1509, 0.3646, 0.6789], ["Be", 0.711, 0.486, 0.4732], ["O", 0.4769, 0.186, 0.4041], ["O", 0.7492, 0.772, 0.7042], ["Hf", 0.9035, 0.7546, 0.37], ["Hf", 0.5187, 0.5043, 0.31], ["Hf", 0.8941, 0.9054, 0.6531], ["N", 0.7914, 0.2864, 0.3272], ["Hf", 0.5487, 0.8823, 0.8327], ["O", 0.9407, 0.1289, 0.5115], ["Be", 0.8537, 0.1831, 0.2998], ["Be", 0.1031, 0.9097, 0.2665], ["Be", 0.8151, 0.9877, 0.5362], ["N", 0.7637, 0.3572, 0.4571], ["N", 0.1735, 0.109, 0.4977], ["O", 0.7529, 0.5987, 0.7809], ["O", 0.2708, 0.4774, 0.7935], ["Be", 0.6065, 0.6127, 0.5601], ["O", 0.743, 0.6172, 0.3166], ["Be", 0.1513, 0.4134, 0.5096], ["O", 0.6404, 0.2291, 0.696], ["O", 0.9004, 0.286, 0.6096], ["Be", 0.1127, 0.6579, 0.2563], ["O", 0.0873, 0.7811, 0.233], ["O", 0.436, 0.3765, 0.5753], ["Hf", 0.5706, 0.8669, 0.5981], ["O", 0.6888, 0.9378, 0.8911], ["O", 0.1191, 0.2637, 0.8612], ["Hf", 0.3244, 0.4078, 0.7273], ["N", 0.8518, 0.9122, 0.405], ["Hf", 0.4842, 0.9935, 0.7086], ["N", 0.9623, 0.9046, 0.2877], ["N", 0.2693, 0.387, 0.4824], ["Hf", 0.812, 0.5382, 0.6245], ["O", 0.5435, 0.3518, 0.4848], ["N", 0.4164, 0.4366, 0.3815], ["N", 0.8015, 0.6537, 0.4461], ["Hf", 0.8239, 0.478, 0.2975], ["Hf", 0.1934, 0.7138, 0.378], ["Be", 0.1424, 0.1609, 0.8228], ["N", 0.0152, 0.2133, 0.2778], ["O", 0.2058, 0.6969, 0.6311], ["Be", 0.1103, 0.3889, 0.8187], ["Hf", 0.5702, 0.1775, 0.3316], ["Be", 0.9034, 0.1502, 0.6286], ["O", 0.5102, 0.6031, 0.508], ["O", 0.1499, 0.1994, 0.7586], ["O", 0.0597, 0.9529, 0.7003], ["O", 0.3771, 0.8762, 0.8705], ["Be", 0.7095, 0.7151, 0.7661], ["O", 0.4755, 0.5935, 0.7062], ["Hf", 0.6376, 0.406, 0.7452], ["Be", 0.2219, 0.0095, 0.5301], ["Be", 0.0392, 0.2374, 0.7288], ["O", 0.786, 0.3774, 0.7863], ["Be", 0.2579, 0.6114, 0.7937], ["O", 0.6433, 0.502, 0.6738], ["N", 0.2801, 0.6947, 0.4576], ["N", 0.7765, 0.0128, 0.309], ["O", 0.5091, 0.6904, 0.2955], ["Hf", 0.5702, 0.8901, 0.3266], ["O", 0.3757, 0.0271, 0.7736], ["Hf", 0.8606, 0.3531, 0.5315], ["Be", 0.3442, 0.907, 0.2875], ["O", 0.5802, 0.3508, 0.2927], ["O", 0.0471, 0.1308, 0.6082], ["H", 0.0499, 0.2515, 0.2385], ["H", 0.9981, 0.7298, 0.214], ["H", 0.8765, 0.8288, 0.2667], ["H", 0.3156, 0.0917, 0.2699], ["H", 0.0141, 0.6716, 0.897], ["H", 0.7663, 0.9746, 0.9163], ["H", 0.9508, 0.7635, 0.8694], ["H", 0.1529, 0.2804, 0.8994]]}, "definitions": "The barrier for holes is the channel's valence edge less the insulator's, and that for electrons is the insulator's conduction edge less the channel's. By our own rule, the glass's valence edge passes over one filled level for every 20 anions, which in oxides usually puts it 0.2 to 0.7 eV under the highest, and with nitrogen can put it further. Its conduction edge passes over up to as many empty levels that are spread over fewer than ten atoms.", "run_times": ["r²SCAN and HSE06 on the channel in our DFT code, 2 runs (3 to 12 atoms): 8 to 30 s each on 16 vCPUs (AMD EPYC, Intel Xeon).", "melt, quench and vibrations of the glass with PET-MAD, 6 runs (120 atoms): 2,384 to 2,789 s each on 4 vCPUs (AMD EPYC).", "r²SCAN relaxation of the glass in our DFT code, 6 runs (120 atoms): 161 to 2,088 s each on 16 vCPUs (AMD EPYC, Intel Xeon).", "levels of the glass in our DFT code, once with HSE06 and twice with dielectric-dependent PBE0, 6 runs (120 atoms): 482 to 999 s each on 16 vCPUs (AMD EPYC, Intel Xeon).", "melt and quench of the film with PET-MAD, 16 runs (145 atoms): 2,393 to 2,933 s each on 4 vCPUs (AMD EPYC).", "relaxation of the sheet on the film with PET-MAD and D3, 16 runs (181 atoms): 491 to 1,113 s each on 4 vCPUs (AMD EPYC).", "r²SCAN+rVV10 relaxation of the stack in our DFT code, 16 runs (181 atoms): 78 to 226 s each on 16 vCPUs (AMD EPYC, Intel Xeon)."]}